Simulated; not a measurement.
{"formula": "Sc5Au3", "space_group": "P6_3/mcm", "property": "Bader charges", "method": {"name": "r²SCAN, with Bader's analysis of an all-electron density by linearised augmented plane waves (LAPW), on the structure that was relaxed by PAW", "program": "The DFT code, after a first analysis in the DFT code", "known_error": "LAPW is used since a first analysis by PAW showed a very flat density between the atoms. There a small change of the density can create, remove or multiply the electrons outside the atoms, and the DFT code warns that even a small error or strain can change an atom's charge by over 1 e. We give no figure for LAPW's own error, and these values are for one functional, one volume and one k-mesh, and for its default basis. A larger basis can still change or remove a faint maximum."}, "notes": ["Sites are numbered by element in the order of the structure's list, and are given only where an element's atoms differ by 0.05 e or more.", "A Bader charge is not an oxidation state: in a salt it's usually smaller, and in an alloy it also counts how the atoms share the space.", "Our own script averages the atoms' charges, and gives any maximum of the density on a bond between two like atoms of a non-metal or metalloid to those atoms.", "Electrons between the atoms, as in an electride, count as an atom's unless the density has a maximum there.", "The values leave out spin–orbit coupling."], "values": {"mean_charges_e": {"Sc": 1.41, "Au": -2.33}, "charges_of_unlike_sites_e": {"Sc1": 1.44, "Sc2": 1.39}, "mean_basin_volumes_Å3": {"Sc": 13.3, "Au": 32.8}, "electrons_outside_the_atoms_per_formula_unit": 0.06}, "structure": {"cell": {"a": 8.269, "c": 5.588}, "sites": [["Sc", "4d", "1/3", "2/3", 0], ["Sc", "6g", 0.2428, 0, 0.25], ["Au", "6g", 0.6023, 0, 0.25]], "relaxed_in": "r²SCAN", "starting_structure": "a calculated one from the Alexandria database"}, "ground_state": {"method": "r²SCAN", "program": "dft", "energy_above_hull_meV_per_atom": 62, "magnetic_order": "none"}, "notes_on_the_results": {"notes": ["The density has maxima away from the nuclei, whose 0.06 electrons per formula unit belong to no atom.", "Those maxima are faint: on the way to a nearby nucleus the density falls by at most 0.11%. The charges of a formula unit's atoms add up to the electrons outside the atoms, and so depend on them too.", "No other run in this record confirms LAPW's figures."]}, "run_times": {"this_property": ["r²SCAN single point with Bader charges (16 atoms, 324 k-points): 72 s on 4 vCPUs (Intel Xeon).", "r²SCAN all-electron LAPW single point with Bader charges (16 atoms, 324 k-points): 5.5 min on 4 vCPUs (Intel Xeon).", "Together these used 27 vCPU-minutes."]}}